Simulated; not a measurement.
{"formula": "Sr5V2N6", "space_group": "C2/c", "property": "relaxed structure and formation energy", "method": {"name": "r²SCAN", "program": "dft", "known_error": "On compounds other than oxides and halides in our tests, it missed measured formation enthalpies by 0.06 eV per atom and volumes by 1.6% on average. Its competing phases and elements may have used any of our builds. Put on one zero, their energies agreed within 0.13 meV per atom in nine of ten, but about one magnetic run in fifty ended in another state."}, "notes": ["A learned potential took the relaxation's first steps, and DFT finished it. No distortion of lower symmetry was looked for, except any that an order of spins or orbitals brings, so the crystal may be unstable against one.", "The hull is built from a list of measured and predicted phases of these elements, in the same method. Most of those were relaxed by a learned potential and then loosely by DFT, which in a few left the potential's cell as it was.", "In our tests the cohesive energies of 22 transition metals missed by 0.4 eV per atom on average, and a compound carries its elements' errors in proportion.", "A label such as Sr1 counts that element's sites, in the structure's order.", "The formation energy is relative to fcc Sr (ferromagnetic in r²SCAN, unlike the real metal; the moments lower that metal by about 8 meV per Sr atom), bcc V and N₂ molecules.", "Our list of phases has no other structure of this formula, so none was compared.", "The relaxed crystal is itself among the listed phases, one from the Materials Project."], "caution": "Some of these results are doubtful; see the notes after them.", "values": {"formation_energy_eV_per_atom": -1.184, "energy_above_hull_meV_per_atom": 66, "cohesive_energy_eV_per_atom": 4.8, "band_gap_eV": 0.48, "gap_is_direct": false, "least_direct_gap_eV": 0.59, "density_g_per_cm3": 4.59, "volume_Å3_per_atom": 17.38, "magnetic_order": "none", "dimensions_of_bonding": 3, "is_polar": false, "nearest_neighbours_Å": {"V–N": 1.8, "Sr–N": 2.51}, "neighbours": {"Sr1": "6 N (2 at 2.59, 2 at 2.72 and 2 at 3.10 Å)", "Sr2": "6 N at 2.66 to 3.01 Å [1 more N at 3.56 Å]", "Sr3": "5 N at 2.51 to 2.67 Å", "V": "4 N at 1.80 to 1.96 Å and 1 V at 2.47 Å [VN₄ tetrahedron, angles 101 to 114°]", "N1 and N2": "1 V at 1.80 to 1.83 Å and 5 Sr at 2.51 to 2.93 Å", "N3": "2 V at 1.92 and 1.96 Å (79° apart) and 4 Sr at 2.59 to 3.10 Å"}, "shortest_distances_of_other_pairs_Å": {"Sr–V": 3.09, "Sr–Sr": 3.46}, "lowest_mixture_of_other_formulas": [{"formula": "Sr2VN3", "space_group": "C2/c", "share_of_atoms": 0.923, "formation_energy_eV_per_atom": -1.355, "structure_is_from": "the Materials Project"}, {"formula": "Sr", "share_of_atoms": 0.077}], "energy_above_that_mixture_meV_per_atom": 66}, "structure": {"cell": {"a": 10.336, "b": 6.545, "c": 13.633, "beta": 101.55}, "sites": [["Sr", "4e", 0, 0.1175, 0.25], ["Sr", "8f", 0.069, 0.2404, 0.9977], ["Sr", "8f", 0.1575, 0.4137, 0.7172], ["V", "8f", 0.2245, 0.3632, 0.4263], ["N", "8f", 0.0605, 0.4476, 0.3719], ["N", "8f", 0.1504, 0.0498, 0.642], ["N", "8f", 0.2267, 0.0647, 0.4346]], "relaxed_in": "r²SCAN", "before_relaxation": {"source": "a calculated one from the Alexandria database", "space_group": "C2/c", "cell": {"a": 10.401, "b": 6.598, "c": 13.724, "beta": 101.45}, "sites": [["Sr", "4e", 0, 0.1186, 0.25], ["Sr", "8f", 0.0692, 0.241, 0.9978], ["Sr", "8f", 0.1577, 0.4127, 0.7173], ["V", "8f", 0.2244, 0.3641, 0.4258], ["N", "8f", 0.06, 0.449, 0.3716], ["N", "8f", 0.1504, 0.0485, 0.6425], ["N", "8f", 0.2272, 0.0663, 0.4349]]}}, "notes_on_the_results": {"notes": ["With a gap as narrow as this crystal's, r²SCAN can put the wrong valley lowest, as it does in Ge.", "Through its 6 N, Sr1 shares edges with 8 Sr and 2 V, and corners with 6 Sr (Sr–N–Sr 98 to 168°) and 4 V. Through its 6 N, Sr2 shares edges with 7 Sr and 2 V, and corners with 8 Sr (Sr–N–Sr 106 to 173°) and 4 V. Through its 5 N, Sr3 shares edges with 5 Sr and 2 V, and corners with 9 Sr (Sr–N–Sr 94 to 173°) and 2 V. Through its 4 N, V shares edges with 5 Sr and 1 V, and corners with 8 Sr.", "No lower state came from starting with parallel or opposed spins.", "The band gap is indirect, from a point near k = (0.58, 0, 0.27) to a point near k = (0, 0.17, 0). The least direct gap lies at a point near k = (0, 0.11, 0). Here k is in the reciprocal axes of the conventional cell.", "In r²SCAN, a gap as narrow as this crystal's is often half the real one, or less."]}, "run_times": {"relaxation_and_ground_state": ["The learned potential PET-OMat, first guess at the structure, which DFT may not use (26 atoms): 13 s on 4 vCPUs (AMD EPYC).", "r²SCAN single point, 5 runs (26 atoms): from 10 s (24 k-points, spin-polarised) to 17 s (120 k-points) on 16 vCPUs (AMD EPYC), summing to 60 s.", "r²SCAN single point (26 atoms, 30 k-points, light settings): 14 s on 4 vCPUs (AMD EPYC).", "r²SCAN relaxation (26 atoms, 50 k-points, 5 steps): 14 s on 16 vCPUs (AMD EPYC).", "r²SCAN single point with band energies, 3 runs (26 atoms, 50 k-points): from 10 s (bands at 10 k-points) to 20 s (bands at 104 k-points) on 16 vCPUs (AMD EPYC), summing to 42 s.", "Together these used 33 vCPU-minutes."]}}